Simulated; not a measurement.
{"formula": "Ca2V2O7", "space_group": "C2/m", "property": "lattice thermal conductivity", "of": {"temperature_K": 300}, "method": {"name": "the phonons' Boltzmann equation with three-phonon, four-phonon and isotope scattering, and wave-like tunnelling between branches, on forces from r²SCAN", "program": "The DFT code, phono3py 4.13 and FourPhonon 1.3, with our own scripts for the force constants", "known_error": "In our test of r²SCAN near 300 K on 44 crystals that are bonded in three dimensions, it lay typically 13% above single crystals' measured values and 50% above polycrystals', and one in ten was off by a factor of 2."}, "notes": ["The crystal is taken as perfectly ordered, and any mixing of its elements on one kind of site, as in a solid solution, would usually lower the conductivity, and greatly if their masses differ widely.", "The conductivity is a mean over directions, for the perfect lattice as it is at 0 K, whether or not that survives to this temperature.", "The force constants were fitted to the forces in 128 randomly displaced supercells, with Born charges found by perturbation theory with r²SCAN.", "The strongest bonds set the cubic forces' share, which says little of a loosely held atom.", "The carriers' medians are weighted by the heat that each mode carries, and that of the free path needn't be the product of the other two. These medians follow whichever modes still carry the heat, so more scattering can raise them.", "Branches are counted from the lowest at each wavevector.", "The phonons' mesh has 770 wavevectors, and a listed mode's share of the heat is that of all its equivalent wavevectors together. The modes nearest Γ also stand for the longer waves that the mesh misses, so their shares, and those of the lowest frequencies, depend on the mesh. The four-phonon rates are sampled at random, so the lifetime and share of a mode that is scattered mostly that way can be far off.", "Tunnelling between branches is in the conductivity, and is left out of the shares of the heat and of the medians.", "The grains' walls are taken to scatter every phonon. The values by axis within one grain have the bulk crystal's tunnelling.", "An element's sites are numbered in the order in which the structure lists them.", "Wavevectors q are in the reciprocal axes of the conventional cell. After ≡ comes the shortest equivalent one.", "The remaining notes are on the crystal's structure and ground state.", "In our tests on thirteen oxides of pentavalent V, the gap in r²SCAN was from 13% narrower than the measured one to 30% wider, and more often wider."], "values": {"conductivity_W_per_m_K": 3.8, "conductivity_by_axis_W_per_m_K": {"a": 4.2, "b": 3.3, "c": 3.7}, "isotopically_pure_conductivity_W_per_m_K": 3.8, "conductivity_in_100_nm_grains_W_per_m_K": 3.0, "conductivity_by_axis_within_one_100_nm_grain_W_per_m_K": {"a": 3.4, "b": 2.6, "c": 2.9}, "frequency_below_which_heat_is_carried_in_100_nm_grains_cm-1": {"50%": 83, "90%": 263}, "percent_of_heat_by_the_lowest_three_branches_in_100_nm_grains": 57, "lattice_thermal_diffusivity_mm2_per_s": 1.8, "isochoric_heat_capacity_MJ_per_m3_K": 2.1, "heat_carriers": {"median_free_path_nm": 13, "median_speed_km_per_s": 2.9, "median_lifetime_ps": 4.2, "percent_of_heat_capacity_that_carries_half_the_heat": 1.3}, "frequency_below_which_heat_is_carried_cm-1": {"50%": 63, "90%": 244}, "percent_of_heat_by_frequency_cm-1": {"0 to 50": 38, "50 to 100": 27, "100 to 150": 10, "150 to 200": 10, "200 to 250": 5, "250 to 300": 4, "300 to 350": 2, "over 350": 4}, "percent_of_heat_by_branch": {"1": 26, "2": 24, "3": 15, "4": 3, "5": 2, "6": 3, "7 to 33": 26}, "modes_that_carry_the_most_heat": [{"branch": 3, "at": "q = (0, 0, 1/11)", "equivalent_wavevectors": 2, "frequency_cm-1": 38, "speed_km_per_s": 6.0, "lifetime_ps": 24, "percent_of_heat": 2.8}, {"branch": 1, "at": "q = (0, 1/5, 1/11)", "equivalent_wavevectors": 4, "frequency_cm-1": 22, "speed_km_per_s": 2.9, "lifetime_ps": 46, "percent_of_heat": 2.4}, {"branch": 2, "at": "q = (0, 1/5, 1/11)", "equivalent_wavevectors": 4, "frequency_cm-1": 32, "speed_km_per_s": 4.4, "lifetime_ps": 19, "percent_of_heat": 2.3}, {"branch": 2, "at": "q = (0, 0, 1/11)", "equivalent_wavevectors": 2, "frequency_cm-1": 24, "speed_km_per_s": 4.2, "lifetime_ps": 34, "percent_of_heat": 1.9}, {"branch": 1, "at": "q = (1/7, 1/5, −1/11)", "equivalent_wavevectors": 4, "frequency_cm-1": 37, "speed_km_per_s": 4.5, "lifetime_ps": 15, "percent_of_heat": 1.8}, {"branch": 1, "at": "q = (1/7, 1/5, 0)", "equivalent_wavevectors": 4, "frequency_cm-1": 26, "speed_km_per_s": 3.2, "lifetime_ps": 27, "percent_of_heat": 1.8}, {"branch": 3, "at": "q = (1/7, 0, 0)", "equivalent_wavevectors": 2, "frequency_cm-1": 45, "speed_km_per_s": 6.5, "lifetime_ps": 12, "percent_of_heat": 1.8}, {"branch": 1, "at": "q = (1/7, 0, 0)", "equivalent_wavevectors": 2, "frequency_cm-1": 24, "speed_km_per_s": 3.8, "lifetime_ps": 32, "percent_of_heat": 1.7}], "heat_capacity_weighted_anharmonic_linewidth_percent_of_frequency": 3.5, "cubic_forces_at_classical_thermal_displacements_percent_of_harmonic": 15, "four_phonon_percent_of_heat_carrying_phonons_scattering": 22, "tunnelling_percent_of_conductivity": 12}, "structure": {"cell": {"a": 7.221, "b": 9.262, "c": 4.951, "beta": 102.31}, "sites": [["Ca", "4g", 0, 0.3054, 0], ["V", "4i", 0.225, 0, 0.4105], ["O", "2c", 0, 0, 0.5], ["O", "4i", 0.3864, 0, 0.7123], ["O", "8j", 0.2408, 0.1503, 0.2227]], "relaxed_in": "r²SCAN", "starting_structure": "a calculated one from the Alexandria database"}, "ground_state": {"method": "r²SCAN", "program": "dft", "energy_above_hull_meV_per_atom": 0, "magnetic_order": "none"}, "notes_on_the_results": {"notes": ["The conductivity would be 33% higher without four-phonon scattering, and unchanged in the relaxation-time approximation.", "Our own correction for the longest sound waves, which phono3py's mesh samples poorly, gives 11% of the conductivity.", "Tunnelling isn't calculated again for the mean values without four-phonon scattering, with one isotope of each element and in grains, but is held at 0.44 W/(m K).", "By the fitted force constants, the lowest optical mode at Γ is 118 cm⁻¹, with 80% of its kinetic energy on O (47% on O1 and 24% on O3) and 17% on Ca; and the lowest mode of the waves that double the cell, at q = (1, 0, 1/2) ≡ (0, 1, 1/2), is 56 cm⁻¹, with 63% of its kinetic energy on O (33% on O1 and 30% on O3), 19% on V and 18% on Ca.", "A separate calculation of its harmonic spectrum, by frozen waves, found no imaginary mode at its own wavevectors."]}, "run_times": {"this_property": ["Drawing of randomly displaced supercells: 2 s on 4 vCPUs (Intel Xeon).", "r²SCAN single point, 86 runs: from 10 s (33 atoms, 6 k-points) to 31 s (44 atoms, 9 k-points) on 4 vCPUs (AMD EPYC), summing to 25 min.", "r²SCAN single point, 46 runs: from 6 s (55 atoms, 6 k-points) to 29 s (55 atoms, 9 k-points) on 16 vCPUs, summing to 8.2 min.", "r²SCAN DFPT permittivity and Born charges with their ground state (11 atoms, 60 k-points, further k-points of its own for the field's response): 10 s on 16 vCPUs (AMD EPYC).", "phono3py and FourPhonon, phonon Boltzmann transport with three-phonon scattering and randomly sampled four-phonon processes, after a fit of force constants to given forces (11 atoms, 770 three-phonon q-points): 5.2 min on 16 vCPUs (AMD EPYC).", "Together these used 5.3 vCPU-hours."]}}